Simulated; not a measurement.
{"step": "the O vacancy + H₂ → 2 H on its cations", "site": "a vacancy of O", "place": "1.3 Å into the amorphous Al₂O₃ from interface 2, amorphous InGa₃Zn₂O₈ over amorphous Al₂O₃", "stack": "amorphous Al₂O₃ on amorphous InGa₃Zn₂O₈", "series": ["the reactions of one O vacancy (at O194, a vacancy of O) in a stack of amorphous Al₂O₃ on amorphous InGa₃Zn₂O₈, by the reagent", "the step the O vacancy + H₂ → 2 H on its cations, at the O vacancy of amorphous Al₂O₃ in a stack of amorphous Al₂O₃ on amorphous InGa₃Zn₂O₈, by its depth at interface 2, amorphous InGa₃Zn₂O₈ over amorphous Al₂O₃", "the O vacancy + H₂ → 2 H on its cations, at the vacancy that O194 leaves in a stack of amorphous Al₂O₃ on amorphous InGa₃Zn₂O₈, and in stacks made from the same glass, by the channel's share of In among In and Ga"], "model": "The clean cell has 270 atoms and is 11.0 × 11.0 Å in the plane. It repeats 14 Å of amorphous InGa₃Zn₂O₈ and 11 Å of amorphous Al₂O₃, with no vacuum. The periodic stack has 14 Å of amorphous InGa₃Zn₂O₈ and 11 Å of amorphous Al₂O₃, with two abrupt interfaces and no hydrogen. Both glasses were melted and quenched together, with walls to keep their cations from mixing, on the learned potential NEP89, and then annealed on the learned potential PET-MAD, while a restraint kept the layers from polarising along the normal. This one was chosen from 8 that r²SCAN relaxed, by their energies, gaps, built-in fields and odd coordinations. It was quenched as InGaZnO₄, and Ga then replaced half of the In, evenly in depth and on the sites with fewer neighbours. r²SCAN aged it by keeping whichever of 1022 local disturbances lowered it, and relaxed its atoms and its period at a fixed area. The glass rearranged on that replacement, with atoms moving by up to 2.2 Å, so a site may have other neighbours than in the InGaZnO₄ stack. It is one model of many possible local structures.", "method": "Plane-wave PAW DFT in our DFT code, with waves that fade out about a cutoff of 510 eV and end at 561, the one k-point (¼, ¼, ¼) and 0.01 eV of Gaussian smearing. A model of springs sketched routes for this step, with its possible partners and the sides from which they meet. A learned potential followed those, and proposed 2 routes. The meta-GGA r²SCAN took a single point at each one's top, and relaxed the ends of each, with all atoms free in a fixed lattice. It ran a climbing-image nudged elastic band of five inner images on 1 of them. The screened hybrid HSE06 then relaxed that route's ends and band again. The values in the double range-separated hybrid HISS are single points on HSE06's structures. The values in r²SCAN+rVV10 and the GGA RPBE are single points on r²SCAN's structures. The periodic images of each stage's fitted dipole are removed by this study's own model of layered dielectrics. Every functional's start, top and end were solved with a search for lower electronic states. This is one step at one site of one model, and another mechanism can be lower. The energies have no vibrations, tunnelling or temperature.", "known_errors": "Against 10 measured activation energies of H₂'s reaction with dangling bonds and of the H's loss, with zero-point terms, HSE06 was 0.35 eV off on average (16% of their size). That missed our marks, but beat predicting no change between like cases. The others' mean misses were: HISS 0.36 eV (17%), r²SCAN 0.39 eV (18%). At the Si and Ge of a channel, its barriers counted from H₂ in the gas were on average 0.33 eV too low (21%), and its energies to free an H atom 0.48 eV too high (18%). Some of the measured barriers count from H₂ dissolved in the oxide, which could move that first error by 0.1 eV (6%) either way. Those are all in Si, SiGe, SiC or SiO₂, and no other material's, passivant's or step's energy was checked. In 162 cases drawn at random, a wider search from another seed found a top over 0.1 eV lower in r²SCAN for 11, by up to 1.05 eV (65% of its barrier). In 124 cases, VASP's r²SCAN barrier on the same structures differed by 0.01 eV on average (0.9%). A site alone was relaxed once from the clean stack's structure, with no search for lower forms. ", "conventions": "The reaction energy is the end's less the start's. Each is this route's own local minimum, with the reactants or the products side by side, and their lowest form can lie well under it. Atoms keep their numbers in the clean stack, but for added ones and the site's own H, which follow those, and z runs across the layers. Each near atom is given in one periodic image, so a bond may cross the cell's edge. An IAO charge is an atom's charge in our DFT code's intrinsic atomic orbitals.", "bonds_in_HSE06": {"broken": ["O82–Al149", "Al160–Al181", "Al165–O222", "H271–H272"], "formed": ["O82–Al176", "Al160–H272", "Al170–O222", "Al177–H272", "Al181–H271"]}, "barrier_eV": {"HSE06": 0.3, "HISS": 0.37, "r²SCAN": 0.2, "r²SCAN+rVV10": 0.2, "RPBE": 0.25}, "reverse_barrier_eV": {"HSE06": 1.65, "HISS": 1.99, "r²SCAN": 1.59, "r²SCAN+rVV10": 1.54}, "reaction_energy_eV": {"HSE06": -1.35, "HISS": -1.62, "r²SCAN": -1.39, "r²SCAN+rVV10": -1.35, "RPBE": -0.99}, "eV over the neutral site alone and H₂ in the gas": {"start": {"HISS": 1.1, "r²SCAN": 1.04, "r²SCAN+rVV10": 0.92, "RPBE": 1.44}, "end": {"HSE06": -0.22, "HISS": -0.52, "r²SCAN": -0.35, "r²SCAN+rVV10": -0.43, "RPBE": 0.45}}, "agreement_of_the_functionals": {"spread_of_the_barrier": "0.17 eV, or 57% of HSE06's barrier", "all_give_the_reaction_energy_one_sign": true}, "paths": {"HSE06": {"distance_along_it_angstrom": [0.0, 1.28, 2.72, 3.89, 5.05, 6.28, 7.41], "uncorrected_energy_eV": [0.0, 0.07, 0.31, -1.06, -1.11, -1.23, -1.35], "lengths_angstrom": {"O82–Al149": [2.14, 2.49, 2.59, 2.6, 2.6, 2.63, 2.64], "O82–Al176": [2.52, 2.22, 2.13, 2.12, 2.13, 2.11, 2.12], "Al160–Al181": [2.74, 2.79, 2.97, 3.02, 3.17, 3.07, 3.17], "Al160–H271": [3.48, 3.23, 2.61, 2.72, 2.35, 1.97, 2.2], "Al160–H272": [3.02, 2.73, 1.94, 1.65, 1.65, 1.67], "Al165–O222": [2.1, 2.08, 2.07, 2.09, 2.29, 2.77, 2.86], "Al170–O222": [2.77, 2.68, 2.65, 2.7, 2.51, 2.03, 2.02], "Al177–H272": [2.83, 2.83, 2.07, 1.67, 1.7, 1.72], "Al181–H271": [2.05, 2.05, 1.81, 1.61, 1.61, 1.64], "H271–H272": [0.76, 0.76, 0.98, 2.18, 2.18, 2.11, 2.09]}}, "r²SCAN": {"distance_along_it_angstrom": [0.0, 1.34, 2.59, 3.82, 4.93, 6.24, 7.41], "uncorrected_energy_eV": [0.0, 0.05, 0.21, -1.17, -1.21, -1.27, -1.39], "lengths_angstrom": {"O82–Al149": [2.11, 2.13, 2.17, 2.2, 2.56, 2.62, 2.62], "O82–Al176": [2.55, 2.55, 2.51, 2.48, 2.17, 2.13, 2.13], "Al160–Al181": [2.76, 2.82, 2.98, 3.05, 3.27, 3.15, 3.21], "Al160–H271": [3.49, 3.2, 2.64, 2.76, 2.56, 2.07, 2.24], "Al160–H272": [3.01, 2.62, 1.96, 1.65, 1.65, 1.67, 1.66], "Al165–O222": [2.11, 2.07, 2.07, 2.08, 2.23, 2.76, 2.86], "Al170–O222": [2.78, 2.7, 2.68, 2.73, 2.59, 2.05, 2.03], "Al177–H272": [2.82, 2.76, 2.09, 1.67, 1.68, 1.72], "Al181–H271": [2.06, 2.05, 1.83, 1.62, 1.61, 1.65], "H271–H272": [0.75, 0.76, 0.97, 2.21, 2.2, 2.13, 2.09]}}}, "hydrogen's_vibrations_in_r²SCAN": {"moving_atoms_with_all_others_held": ["H271", "H272"], "harmonic_modes_per_cm": {"start": [519, 537, 576, 706, 1053, 4146], "top": ["455i", 739, 1033, 1307, 1410, 1645], "end": [694, 863, 914, 1113, 1739, 1873], "H₂ in the gas": [4437]}, "zero_point_energy_to_add_eV": {"barrier": {"H": -0.087, "D": -0.062}, "top_over_H₂_in_the_gas": {"H": 0.11, "D": 0.07}, "reverse_barrier": {"H": -0.066, "D": -0.047}, "reaction_energy": {"H": -0.021, "D": -0.015}}}, "rates": {"about": "Estimates as (kT/h) exp(−barrier/kT), with any zero-point term above, and with no entropy or tunnelling. They are for atoms that already lie as at that end, so the supply of a reactant isn't in them. A barrier under 0.15 eV has none, nor has a path with no top between its ends, or an end that is held or that lies over a dip. The isotope ratio is from the harmonic partition functions of the modes above. An error of 0.1 eV is a factor of 18 at 125 °C, and of 6 at 400 °C.", "forward at 125 °C": {"log10_per_second": {"HSE06": 10.2, "HISS": 9.3, "RPBE": 10.9}, "spread_in_decades": 1.6, "rate_over_that_with_D_for_every_moving_H": 3.0}, "forward at 400 °C": {"log10_per_second": {"HSE06": 11.6, "HISS": 11.0, "RPBE": 11.9}, "spread_in_decades": 0.9, "rate_over_that_with_D_for_every_moving_H": 2.3}, "reverse at 125 °C": {"log10_per_second": {"HSE06": -7.1, "HISS": -11.4, "r²SCAN": -6.4, "r²SCAN+rVV10": -5.7, "RPBE": -1.9}, "spread_in_decades": 9.5, "rate_over_that_with_D_for_every_moving_H": 1.9}, "reverse at 400 °C": {"log10_per_second": {"HSE06": 1.3, "HISS": -1.3, "r²SCAN": 1.7, "r²SCAN+rVV10": 2.1, "RPBE": 4.4}, "spread_in_decades": 5.7, "rate_over_that_with_D_for_every_moving_H": 1.6}}, "electrons_in_HSE06": {"gap of amorphous InGa₃Zn₂O₈, eV": 2.86, "start": {"iao_charges": {"H271": 0.0, "H272": 0.06, "Al177": 1.01, "Al160": 1.02, "Al181": 1.07}, "localised orbitals over the valence edge of amorphous InGa₃Zn₂O₈": [{"eV": 1.42, "spin": "both", "filling": 1.0, "largest_shares": {"Al177": 0.2, "Al160": 0.19, "Al181": 0.13, "O73": 0.1}}]}, "top": {"iao_charges": {"H271": -0.16, "H272": 0.03, "Al177": 1.02, "Al160": 1.03, "Al181": 1.21}, "localised orbitals over the valence edge of amorphous InGa₃Zn₂O₈": [{"eV": 2.03, "spin": "both", "filling": 1.0, "largest_shares": {"H271": 0.2, "H272": 0.16, "Al160": 0.16, "Al177": 0.15}}]}, "end": {"iao_charges": {"H271": -0.28, "H272": -0.25, "Al177": 1.23, "Al160": 1.22, "Al181": 1.21}, "localised orbitals over the valence edge of amorphous InGa₃Zn₂O₈": [{"eV": 0.39, "spin": "both", "filling": 1.0, "largest_shares": {"O236": 0.18, "H272": 0.16, "H271": 0.13, "O222": 0.12}}]}}, "ends_in_HSE06": {"start": [{"atom": "H271", "bonds_angstrom": {"H272": 0.756}}, {"atom": "H272", "bonds_angstrom": {"H271": 0.756}}, {"atom": "Al177", "bonds_angstrom": {"O222": 1.742, "O214": 1.8, "O267": 1.805}, "bond_angles_degrees": [103.1, 106.3, 120.9]}, {"atom": "Al160", "bonds_angstrom": {"O73": 1.698, "O244": 1.792, "O89": 1.84, "Al181": 2.744}, "bond_angles_degrees": [69.5, 94.9, 103.0, 105.3, 116.3, 156.4]}, {"atom": "Al181", "bonds_angstrom": {"O208": 1.779, "O114": 1.785, "O135": 1.79, "Al160": 2.744}, "bond_angles_degrees": [87.0, 99.3, 102.9, 103.6, 125.9, 132.8]}], "end": [{"atom": "H271", "bonds_angstrom": {"Al181": 1.644}}, {"atom": "H272", "bonds_angstrom": {"Al160": 1.669, "Al177": 1.722}, "bond_angles_degrees": [128.5]}, {"atom": "Al177", "bonds_angstrom": {"H272": 1.722, "O222": 1.736, "O214": 1.788, "O267": 1.796}, "bond_angles_degrees": [89.5, 93.0, 95.1, 103.8, 132.3, 152.2]}, {"atom": "Al160", "bonds_angstrom": {"H272": 1.669, "O73": 1.683, "O244": 1.796, "O89": 1.824}, "bond_angles_degrees": [86.0, 99.8, 103.8, 118.8, 121.5, 127.4]}, {"atom": "Al181", "bonds_angstrom": {"H271": 1.644, "O135": 1.754, "O114": 1.758, "O208": 1.77}, "bond_angles_degrees": [92.3, 101.9, 102.6, 104.4, 123.8, 134.9]}]}, "near_atoms_in_HSE06_angstrom": {"start": {"H272": [0.17, -0.08], "H271": [-0.18, 0.4, 1.58], "Al160": [-1.04, -1.03, -1.48], "Al181": [-1.2, 1.26, 0.02], "Al177": [1.34, 0.53, -1.38], "O73": [-2.62, -0.42, -1.49], "O114": [0.01, 2.46, 0.55], "O89": [-1.04, -2.16, -0.03], "O214": [2.43, 0.74, 0.04], "O93": [1.25, -1.65, 1.73], "Ga28": [1.71, 2.12, 1.31], "O135": [-2.33, 0.37, 1.09], "O222": [1.97, -0.89, -2.16], "Zn48": [0.53, -0.57, 3.32], "Ga9": [0.52, -3.08, 0.67], "O267": [1.31, 2.12, -2.23], "Ga5": [-2.29, -1.62, 1.33], "O76": [2.03, 0.83, 2.74], "O208": [-2.38, 2.26, -0.86], "O244": [-0.57, -2.04, -2.88], "O97": [1.48, -3.19, -0.98], "O236": [-1.51, 1.7, -3.4], "O121": [-1.85, -1.39, 3.17], "O67": [-0.57, 1.03, 3.61], "Al166": [-3.55, 1.02], "Al158": [-0.15, 2.67, -3.07], "Al165": [-2.71, -2.78], "Ga34": [-2.23, 0.37, 3.77], "Al148": [4.25, 1.44, -0.18], "Al170": [3.24, -2.98, -0.85], "O197": [4.04, 1.9, -1.91], "Al152": [2.85, 3.24, -2.35], "Al162": [3.25, -1.07, -3.39], "Al161": [-1.62, -2.22, -4.38], "O212": [2.02, -2.21, -4.26], "Al176": [4.43, -2.59, -6.59], "O82": [4.0, -2.64, -9.07], "Al149": [3.31, -2.88, -11.08]}, "top, those over 0.1 Å from the start": {"H272": [0.0, 0.0, 0.0], "H271": [-0.34, 0.07, 0.92], "Al160": [-0.89, -1.01, -1.39], "Al181": [-1.45, 1.35, 0.31], "Al177": [0.44, -1.42], "O73": [-2.25, -0.03, -0.87], "O89": [-1.09, -2.29, -0.06], "O93": [1.19, -1.63, 1.65], "O135": [-2.54, 0.96, 1.62], "O222": [2.09, -0.98, -2.18], "Zn48": [0.37, -0.54, 3.14], "Ga5": [-2.35, -1.89, 1.36], "O208": [-2.44, 2.44, -0.72], "O236": [-1.5, 1.58, -3.2], "O121": [-1.91, -1.35, 3.1], "O67": [-0.61, 1.03, 3.7], "Al166": [-3.49, 1.15, -1.37], "Ga34": [-2.36, 0.49, 3.56], "Al162": [3.33, -1.15, -3.44], "Al176": [4.44, -2.61, -6.71], "O82": [4.07, -2.68, -8.81], "Al149": [3.23, -2.9, -11.25]}, "end, those over 0.1 Å from the start": {"H272": [0.25, -0.25, -2.24], "H271": [-0.1, 0.31, -0.27], "Al160": [-1.02, -1.14, -1.63], "Al181": [-1.23, 1.38, 0.28], "Al177": [1.57, 0.46, -1.39], "O114": [0.0, 2.57, 0.68], "O214": [2.45, 0.85, 0.11], "O93": [1.17, -1.44, 1.56], "Ga28": [1.74, 2.21, 1.32], "O135": [-2.31, 0.35, 1.2], "O222": [2.56, -0.9, -1.81], "Zn48": [0.47, -0.47, 3.15], "Ga9": [0.55, -2.96, 0.58], "O244": [-0.66, -2.32, -2.94], "O97": [1.44, -3.11, -1.11], "O67": [-0.62, 3.44], "Al158": [-0.14, 2.57, -3.04], "Al165": [0.98, -3.03, -2.88], "Al170": [3.19, -2.64, -0.98], "Al162": [3.38, -1.18, -3.34], "Al161": [-1.64, -2.33, -4.46], "O212": [1.95, -2.21, -4.11], "Al176": [4.41, -2.64, -6.69], "O82": [4.02, -2.7, -8.77], "Al149": [3.19, -2.92, -11.26]}}, "run_times": ["r²SCAN relaxation in our DFT code (270 atoms): 85 s on 16 vCPUs (AMD EPYC).", "r²SCAN single point with a search for lower states in our DFT code, 5 runs (269 to 271 atoms): 135 to 224 s each on 16 vCPUs (AMD EPYC, Intel Xeon).", "sketches of the reaction's routes from a model of springs: 6 s on 2 vCPUs (AMD EPYC).", "searches for saddles and their ends with a learned potential, and not DFT (271 atoms): 95 s on one shared H100.", "r²SCAN single point in our DFT code, 2 runs (271 atoms): 81 to 107 s each on 16 vCPUs (AMD EPYC, Intel Xeon).", "r²SCAN relaxation of a reaction's end in our DFT code, 5 runs (269 to 271 atoms): 128 to 211 s each on 16 vCPUs (AMD EPYC, Intel Xeon).", "r²SCAN elastic band in our DFT code (271 atoms): 1,207 s on 16 vCPUs (AMD EPYC).", "HSE06 relaxation in our DFT code (270 atoms): 25 s on one H200.", "HSE06 single point with a search for lower states in our DFT code (270 atoms): 588 s on 32 vCPUs (AMD EPYC).", "HSE06 relaxation of a reaction's end in our DFT code, 3 runs (269 to 271 atoms): 15 to 26 s each on one H200.", "HSE06 elastic band in our DFT code (271 atoms): 143 s on one H200.", "HSE06 single point with a search for lower states in our DFT code, 4 runs (269 to 271 atoms): 33 to 44 s each on one H200.", "HISS single point with a search for lower states in our DFT code, 4 runs (269 to 271 atoms): 49 to 62 s each on one H200.", "HISS single point with a search for lower states in our DFT code (270 atoms): 559 s on 32 vCPUs (AMD EPYC).", "RPBE single point with a search for lower states in our DFT code, 5 runs (269 to 271 atoms): 97 to 214 s each on 16 vCPUs (AMD EPYC, Intel Xeon).", "r²SCAN+rVV10 single point with a search for lower states in our DFT code, 5 runs (269 to 271 atoms): 124 to 229 s each on 16 vCPUs (AMD EPYC, Intel Xeon).", "r²SCAN displacements of hydrogen in our DFT code, 3 runs (271 atoms): 310 to 470 s each on 16 vCPUs (AMD EPYC, Intel Xeon)."]}